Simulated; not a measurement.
{"formula": "CaGe2O5", "space_group": "C2/c", "property": "point defect", "of": {"defect": "interstitial Ca"}, "method": {"name": "r²SCAN supercell at one k-point, searched from several starting structures in PBEsol, relaxed in VASP, given its energies by single points in our DFT code, corrected for its size, and set against HSE06's band edges", "program": "VASP 6.6.1 for the supercells' structures, with our DFT code for their energies, our DFT code for the band edges and the permittivity, and pydefect 0.10.1 for the correction", "known_error": "This sort of defect wasn't checked systematically, but donors' levels deeper than 0.1 eV were 0.4 eV from measured ones on average, and anion vacancies' 0.6 eV; formation energies were 0.5 eV off for Schottky and Frenkel pairs, nearly all in halides, and a like calculation of neutral oxygen vacancies was 0.8 eV off. All those tests but the oxygen vacancies' had VASP's energies for the supercells, and not our DFT code's. The cells weren't relaxed again in our DFT code, which would usually change the energies only slightly."}, "notes": ["Charges from +2 to 0 were calculated, in a supercell of 80 atoms whose images lie 9.8 Å apart. There, at one mean-value k-point, away from Γ, VASP relaxed seven defect structures with PBEsol, and then, with r²SCAN, the best at each charge that the defect held. A relaxation stops, often at its first step in the second functional, once it is predicted to gain under 4 meV more in the first or 8 meV in the second, and that gain is counted. One that runs out of steps may have up to 50 meV left. The size correction (after Kumagai and Oba) uses a static permittivity of 10.7 to 12.2 by axis.", "Only its likeliest places were calculated, so a lower one may have been missed. Only the nearest neighbours are listed, so longer bonds may be left out. HSE06 often makes so wide a gap too narrow, by a few tenths of an eV or, in the widest, by over 2 eV, so levels may lie further from one edge or both than is given, and one just inside the true gap may be missed. The edges' error also passes into the formation energies of charged states, and of those with a shallow or localised carrier.", "The remaining notes are on the crystal's structure and ground state.", "A measured crystal that otherwise matches it is reported with a distortion to a lower symmetry, which the calculated one lacks.", "The gap in r²SCAN is typically 20 to 30% too narrow, by our tests."], "caution": "Some of these results are doubtful; see the notes after them.", "structure": {"cell": {"a": 6.558, "b": 8.786, "c": 6.887, "beta": 113.21}, "sites": [["Ca", "4e", 0, 0.3291, 0.25], ["Ge", "4a", 0, 0, 0], ["Ge", "4e", 0, 0.685, 0.25], ["O", "4e", 0, 0.0689, 0.25], ["O", "8f", 0.1055, 0.202, 0.6017], ["O", "8f", 0.1934, 0.44, 0.9267]], "relaxed_in": "r²SCAN", "starting_structure": "a calculated one from the Materials Project"}, "values": {"host_band_gap_eV": 4.63, "stable_charges": [2, 0], "further_charges_may_be_stable": true, "transition_levels": [{"charges": "+2/0", "above_valence_band_eV": 3.85, "below_conduction_band_eV": 0.78}], "formation_energy_with_fermi_level_at_valence_band_top_eV": {"+2": -1.29, "0": 6.4}, "formation_energy_with_fermi_level_in_mid_gap_eV": 3.33, "growth_for_these_energies": {"favours_the_defect": "most", "chemical_potentials_from_elements_at_0_K_eV": {"Ca": -4.3}, "in_equilibrium_with": ["elemental Ge", "solid CaGeO₃ from the Materials Project"]}, "opposite_growth": {"chemical_potentials_from_elements_at_0_K_eV": {"Ca": -6.26}, "in_equilibrium_with": ["O₂ gas at 1000 K and 1 bar", "solid GeO₂ from the Materials Project"], "adds_to_formation_energy_eV": 1.96}}, "ground_state": {"method": "r²SCAN", "program": "our DFT code", "energy_above_hull_meV_per_atom": 0, "magnetic_order": "none"}, "notes_on_the_results": {"notes": ["Aligned by the mean electrostatic potential, HSE06's valence-band top lies 0.84 eV below r²SCAN's, and its conduction-band bottom 0.33 eV above r²SCAN's, whose gap is 3.46 eV with the supercell's settings. Unless it is said below, a deep level stays put while those edges move, so its depth changes by that edge's shift.", "The formation energies and levels are from single points in our DFT code with r²SCAN, at the same k-point, on the structures that VASP relaxed: the perfect cell's and the defect's at charges of +2, +1 and 0, and also as the trapped electron distorts it. The elements' energies are our DFT code's too, as the chemical potentials are. The structures, the spins, the orbitals that decide which states count and the relaxation that follows a capture are VASP's. So are r²SCAN's own gap and band edges above.", "The level (+2/0) takes more than one electron at once (negative U), and there the charge +1 lies 0.43 eV higher with its electron self-trapped (and its self-interaction taken out).", "At a charge of +2, it has 7 O at 2.16 to 2.62 Å and 1 Ca at 2.60 Å, and one Ca atom has moved 1.3 Å away from it. At a charge of 0, it has 5 O at 2.04 to 2.39 Å, and one Ge atom has moved 1.5 Å away from it.", "From its element at 0 K, whatever else that would form, it costs 4.30 eV less.", "The following capture's numbers are only for information, and aren't settled, since one of its two states is never stable. At a charge of +1 the defect can capture a hole from the valence-band top, which frees 4.28 eV. The atoms then move, by 3.4 amu^½ Å in mass-weighted distance, and give 1.85 eV to phonons, so the emission peaks at 2.43 eV. Of that relaxation, 0.33 eV is the correction for the cell's size, mostly for the ions' polarisation beyond it. The motion and its forces are only those within the cell. By the forces that set off that motion, the phonons' mean energy is 60 meV, and so the Huang–Rhys factor is 31. That makes the band 0.79 eV wide at half its height in the cold, and 0.87 eV at 300 K. The two states' parabolas cross 0.80 eV up, which is the classical barrier to capture without light. Any error in HSE06's gap passes into these energies. This capture is at the level (+2/+1), 4.28 eV above the valence-band top and 0.35 eV below the conduction-band bottom. That isn't among the levels above, since the state at a charge of +1 misses being stable by 0.43 eV where it comes nearest. In that state the electron traps itself. 34% of its orbital is on one Ge, with 44% in all on three O nearby. The Ge's 4 bonds to O, of 1.75 to 1.80 Å, lengthen by between 0.07 and 0.16 Å. The Ge moves 0.27 Å relative to those neighbours.", "No run was made at a negative charge, since the search stops where PBEsol shows no level of the defect's own for more electrons, so such a state isn't ruled out.", "With the Fermi level at the valence-band top, the formation energy is 2.98 eV at a charge of +1. By these runs that charge is never stable.", "O₂ is taken as no richer than at 1000 K and 1 bar, and all else is at 0 K. With the Fermi level less than 0.65 eV above the valence-band top its energy is below zero, so it would form until it had pushed the Fermi level back.", "Another form of this crystal is 2 meV per atom lower, so this one may be unstable to a distortion that this supercell can't hold."]}, "run_times": {"this_property": ["Our DFT code, r²SCAN single point (16 atoms, 48 k-points): 11 s on 4 vCPUs (Intel Xeon).", "Our DFT code, HSE06 single point with band energies (16 atoms, 30 k-points, bands at 1 k-point): 35 s on 16 vCPUs (Intel Xeon).", "Our DFT code, r²SCAN single point with band energies (16 atoms, 135 k-points, bands at 4 k-points): 22 s on 4 vCPUs (Intel Xeon).", "Our DFT code, r²SCAN DFPT Γ-point phonons, permittivity and Born charges with their ground state (16 atoms, 48 k-points, further k-points of its own for the field's response): 35 s on 16 vCPUs (AMD EPYC).", "pydefect, finite-size charge corrections, 15 runs: 1 to 4 s each on 4 vCPUs (AMD EPYC), summing to 34 s.", "Our DFT code, r²SCAN single point, 5 runs (1 k-point): from 13 s (81 atoms, charged cell) to 37 s (81 atoms, spin-polarised, charged cell) on 4 vCPUs (Intel Xeon), summing to 2.2 min.", "Our DFT code, r²SCAN single point with band energies (16 atoms, 135 k-points, bands at 15 k-points): 13 s on 4 vCPUs (Intel Xeon).", "Its runs, timed or not, include those on the perfect crystal, and any on an element, but not those behind its hull of competing phases."]}}